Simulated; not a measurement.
{"formula": "MgNi11", "space_group": "C2/m", "property": "plasma frequency and Fermi velocity", "method": {"name": "r²SCAN", "program": "The DFT code and BoltzTraP2 26.3.1", "known_error": "In our tests on 28 metals, its plasma frequencies missed the measured ones by 13% in the median and were mostly too high, most of all in the magnets Fe and FeSn, at 1.7 and 2.6 times the measured."}, "notes": ["BoltzTraP2 interpolated the bands from 3416 irreducible k-points. The sums over the Fermi surface are at 300 K, without spin–orbit coupling. The plasma frequency is Drude's, unscreened. All electrons are taken to have one mean free path λ, which isn't calculated. Correlations that make electrons heavier are left out.", "These are the figures of the magnetic order that is given, and can change much with that order.", "The remaining notes are on the crystal's structure and ground state.", "r²SCAN can give a metal moments that are too large, or that the real one lacks, and can choose the wrong order."], "values": {"plasma_frequency_eV": 5.49, "rms_fermi_velocity_1e5_m_per_s": 3.65, "resistivity_times_mean_free_path_1e-16_ohm_m2": 7.56, "lowest_plasma_frequency_eV": 5.19, "highest_plasma_frequency_eV": 5.7, "resistivity_times_mean_free_path_along_best_axis_1e-16_ohm_m2": 6.85, "resistivity_times_mean_free_path_along_worst_axis_1e-16_ohm_m2": 9.02, "spin_polarisation_of_current_percent": 43}, "structure": {"cell": {"a": 8.613, "b": 4.97, "c": 7.457, "beta": 125.21}, "sites": [["Mg", "2a", 0, 0, 0], ["Ni", "2b", 0, 0.5, 0], ["Ni", "4e", 0.25, 0.25, 0], ["Ni", "4i", 0.1687, 0, 0.6711], ["Ni", "4i", 0.3367, 0, 0.3333], ["Ni", "8j", 0.0853, 0.2534, 0.3403]], "relaxed_in": "r²SCAN", "starting_structure": "a calculated one from the Open Quantum Materials Database"}, "ground_state": {"method": "r²SCAN", "program": "dft", "energy_above_hull_meV_per_atom": 43, "magnetic_order": "ferromagnetic"}, "notes_on_the_results": {"notes": ["The plasma frequency is 5.70 eV at 9° from a, 5.56 along b and 5.19 at 9° from the normal to the ab plane, with a root mean square of 5.49.", "The resistivity times λ is 6.85 × 10⁻¹⁶ Ω m² at 7° from a, 7.14 along b and 9.02 at 7° from the normal to the ab plane, with a harmonic mean of 7.56.", "The mean plasma frequency is 4.63 eV for the majority spin and 2.94 eV for the minority spin, which add in squares. In these sums the two spins have 0.16 and 0.78 states per eV and atom, with root-mean-square velocities of 7.49 and 2.15 × 10⁵ m/s. With one relaxation time, the current's spin polarisation is 43%, in favour of the majority spin."]}, "run_times": {"this_property": ["r²SCAN single point with band energies, 20 runs (12 atoms, 675 k-points, spin-polarised): from 29 s (bands at 184 k-points) to 2.3 min (bands at 310 k-points) on 16 vCPUs, summing to 28 min.", "BoltzTraP2, band interpolation and Boltzmann transport, 3 runs (12 atoms, 21 bands): from 26 s (184 irreducible k-points) to 40 s (413 irreducible k-points) on 4 vCPUs (Intel Xeon), summing to 1.7 min.", "BoltzTraP2, band interpolation and Boltzmann transport (12 atoms, 21 bands, 3,416 irreducible k-points): 59 s on 32 vCPUs (AMD EPYC).", "Together these used 8.1 vCPU-hours."]}}